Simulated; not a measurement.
{"formula": "Cs2Np2(PO4)F7", "space_group": "P2_1/c", "property": "orbital make-up of the electronic states", "method": {"name": "r²SCAN+U (U = 1 eV on Np), with Löwdin's projections of the states", "program": "dft", "known_error": "We haven't tested it with a U on an f shell, and without a U another choice of orbitals often changes a share by 10 to 60% of itself, and typically moves a centre by 0.1 eV, or by 0.3 for an early metal's d and 0.7 for a metal's p."}, "notes": ["The DFT code projects the states on free atoms' orbitals, made orthogonal by Löwdin's method, and our own script averages over energy, so counts and shares are approximate.", "A shell's centre is the mean energy of the middle 80% of its filled states, over all its element's atoms, and its marks are the means around their 10% and 90% points. Its count includes its share of the bonds, so a formally empty shell has one too.", "What a shell has below the lowest energy that is counted, as in the 2s bands of N, O and F, is left out, so its count can be short.", "Energies are from the valence-band top, and states are counted down to −12 eV, or −17 for Cs 5p. A shell may have gaps between its marks, so its centre is a mean and needn't be a level. Weight in a distant band can pull a mark far out, and the centre too.", "The U lowers the filled states of the shell that it acts on and raises the empty ones, so these figures depend on its size.", "In reality the 5f states of Np are much changed by spin–orbit coupling and by correlation, which are left out, so their figures are only a rough guide.", "The shares of the highest filled and the lowest empty state are means over any states that are degenerate with them. Those within 0.3 eV can differ, since a flatter band nearby can outweigh that state.", "The rest of the states lies in shells that aren't named, such as most elements' outer s, or in no orbital, as between the atoms. Most metals' empty p shells aren't projected on, so their neighbours' counts and shares take in part of that weight.", "The empty d shell of Cs isn't projected on, so the other atoms' shares take in part of that weight.", "The d shell of Np is wide enough to take in part of the neighbours' states, so its weight in the filled states can be too high.", "These states are calculated without spin–orbit coupling, which would split Cs 5p.", "The remaining notes are on the crystal's structure and ground state.", "The ground state's moments on neptunium are the spins alone, without the orbital moments that spin–orbit coupling brings. The real moments on neptunium, and their order, may be quite different, or they may vanish.", "r²SCAN+U can choose the wrong magnetic order, or give one to a crystal that really has none."], "caution": "The crystal's structure or ground state is in some doubt; see the notes after the results.", "structure": {"cell": {"a": 8.894, "b": 16.352, "c": 7.825, "beta": 112.15}, "sites": [["Cs", "4e", 0.0283, 0.1687, 0.4102], ["Cs", "4e", 0.3528, 0.0066, 0.7385], ["Np", "4e", 0.1463, 0.5797, 0.6714], ["Np", "4e", 0.456, 0.7402, 0.9911], ["P", "4e", 0.2734, 0.1267, 0.1218], ["O", "4e", 0.0953, 0.1464, 1.002], ["O", "4e", 0.2933, 0.0346, 0.1659], ["O", "4e", 0.3262, 0.1728, 0.3075], ["O", "4e", 0.3808, 0.1511, 0.015], ["F", "4e", 0.0493, 0.5263, 0.3749], ["F", "4e", 0.0988, 0.5496, 0.9146], ["F", "4e", 0.1729, 0.7049, 0.8159], ["F", "4e", 0.2849, 0.6491, 0.5209], ["F", "4e", 0.3467, 0.6944, 0.1993], ["F", "4e", 0.3943, 0.6005, 0.9111], ["F", "4e", 0.4303, 0.1952, 0.7018]], "relaxed_in": "r²SCAN+U (U = 1 eV on Np)", "starting_structure": "a calculated one from the Materials Project"}, "values": {"filled_shells": {"Cs 5p": {"electrons_per_atom": 5.9, "centre_eV": -6.37, "lower_mark_eV": -6.8, "upper_mark_eV": -4.8}, "Np 6d": {"electrons_per_atom": 1.2, "centre_eV": -4.59, "lower_mark_eV": -6.3, "upper_mark_eV": -2.5}, "Np 5f": {"electrons_per_atom": 3.6, "centre_eV": -1.0, "lower_mark_eV": -3.8, "upper_mark_eV": -0.2}, "P 3p": {"electrons_per_atom": 1.0, "centre_eV": -5.26, "lower_mark_eV": -6.2, "upper_mark_eV": -3.0}, "O 2p": {"electrons_per_atom": 4.9, "centre_eV": -2.91, "lower_mark_eV": -6.2, "upper_mark_eV": -0.9}, "F 2p": {"electrons_per_atom": 5.5, "centre_eV": -3.58, "lower_mark_eV": -4.9, "upper_mark_eV": -2.4}}, "shares_within_0.3_eV_of_the_valence_band_top_percent": {"Np 5f": 78, "O 2p": 11, "F 2p": 8, "Np 6d": 1, "the rest": 2}, "shares_within_0.3_eV_of_the_conduction_band_bottom_percent": {"Np 5f": 92, "F 2p": 4, "O 2p": 2, "Np 6d": 1, "the rest": 1}, "shares_of_the_highest_filled_state_percent": {"Np 5f": 75, "O 2p": 14, "F 2p": 8, "Np 6d": 1, "the rest": 2}, "shares_of_the_lowest_empty_state_percent": {"Np 5f": 94, "F 2p": 2, "O 2p": 2, "Np 6d": 1, "the rest": 1}, "other_spins_edge_below_the_valence_band_top_eV": 0.83, "other_spins_edge_above_the_conduction_band_bottom_eV": 1.03, "top_and_bottom_have_opposite_spins": false}, "ground_state": {"method": "r²SCAN+U", "program": "dft", "energy_above_hull_meV_per_atom": 0, "magnetic_order": "ferromagnetic", "kind_of_order_is_decided_in_this_method": false}, "notes_on_the_results": {"notes": ["The highest energy at which Cs 5p holds most of the states is −6.12 eV, and the next band begins 0.10 eV above that.", "The remaining notes are on the crystal's structure and ground state.", "The magnetic order is undecided, since the lowest states are too close to rank with confidence.", "The gap depends on the order: in r²SCAN+U and on the same k-points, another state, with opposed spins and no net moment, has a gap that is 0.14 eV wider.", "The electrons with a U may settle in several states, and this is the lowest that a search found in this cell."]}, "run_times": {"this_property": ["r²SCAN+U single point with density of states (64 atoms, 36 k-points, 224-point k-mesh for the density of states, spin-polarised): 22 min on 16 vCPUs (AMD EPYC)."]}}